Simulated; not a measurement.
{"formula": "TiRuRhZn", "space_group": "F-43m", "property": "orbital make-up of the electronic states", "method": {"name": "r²SCAN, with Löwdin's projections of the states", "program": "our DFT code", "known_error": "In our tests on 61 crystals, our DFT code and VASP agreed within 0.05 eV on a centre and 1 point on a share nine times in ten, but another choice of orbitals often changes a share by 10 to 60% of itself, and typically moves a centre by 0.1 eV, or by 0.3 for an early metal's d and 0.7 for a metal's p."}, "notes": ["Our DFT code projects the states on free atoms' orbitals, made orthogonal by Löwdin's method, and our own script averages over energy, so counts and shares are approximate.", "A shell's centre is the mean energy of the middle 80% of its filled states, over all its element's atoms, and its marks are the means around their 10% and 90% points. Its count includes its share of the bonds, so a formally empty shell has one too.", "In our tests against measurement (in arXiv:1505.05245 and arXiv:2007.11150), r²SCAN put the d states of Zn and Cd 1.6 to 3.2 eV too high.", "Energies are from the Fermi level, and states are counted down to −12 eV, or −17 for Ti 3d and Zn 3d. A shell may have gaps between its marks, so its centre is a mean and needn't be a level. Weight in a distant band can pull a mark far out, and the centre too.", "Densities of states are of both spins, and are converged to about 5%, except beside narrow peaks and in dips. Those at the Fermi level are averaged over about 0.1 eV, so beside a steep edge they take in its tail.", "The rest of the states lies in shells that aren't named, such as most elements' outer s, or in no orbital, as between the atoms. Most metals' empty p shells aren't projected on, so their neighbours' counts and shares take in part of that weight."], "structure": {"cell": {"a": 6.051}, "sites": [["Ti", "4a", 0, 0, 0], ["Ru", "4c", 0.25, 0.25, 0.25], ["Rh", "4d", 0.75, 0.75, 0.75], ["Zn", "4b", 0.5, 0.5, 0.5]], "relaxed_in": "r²SCAN", "starting_structure": "a calculated one from the Alexandria database"}, "values": {"filled_shells": {"Ti 3d": {"electrons_per_atom": 2.8, "centre_eV": -2.18, "lower_mark_eV": -4.5, "upper_mark_eV": -0.4}, "Ru 4d": {"electrons_per_atom": 7.6, "centre_eV": -1.88, "lower_mark_eV": -4.3, "upper_mark_eV": -0.5}, "Rh 4d": {"electrons_per_atom": 8.4, "centre_eV": -2.58, "lower_mark_eV": -4.5, "upper_mark_eV": -0.8}, "Zn 3d": {"electrons_per_atom": 9.9, "centre_eV": -6.73, "lower_mark_eV": -6.9, "upper_mark_eV": -6.0}}, "states_at_the_fermi_level_per_eV_per_atom": 0.69, "mean_states_per_eV_per_atom_in_ranges_from_the_fermi_level": {"−1.5 to 0 eV": 1.2, "−0.3 to 0 eV": 0.98, "0 to 0.3 eV": 0.52, "0 to 1.5 eV": 0.26}, "shares_at_the_fermi_level_percent": {"Ru 4d": 30, "Ti 3d": 28, "Rh 4d": 17, "Zn 3d": 1, "the rest": 25}, "states_at_the_fermi_level_per_eV_per_atom_of_its_element": {"Ti 3d": 0.77, "Ru 4d": 0.82, "Rh 4d": 0.47, "Zn 3d": 0.025}}, "ground_state": {"method": "r²SCAN", "program": "our DFT code", "energy_above_hull_meV_per_atom": 52, "magnetic_order": "none"}, "notes_on_the_results": {"notes": ["Within 1.5 eV of the Fermi level the density of states, per eV and atom and averaged over about 0.1 eV, is highest (2.04) at −1.05 eV. It stays above half of that from −1.68 to −0.78 eV, which reaches beyond those 1.5 eV. Within 1.5 eV of the Fermi level it is lowest (0.052) at +0.90 eV."]}, "run_times": {"this_property": ["Our DFT code, r²SCAN single point with density of states (4 atoms, 10×10×10 k-mesh, 19×19×19 k-mesh for the density of states): 34 s on 4 vCPUs (Intel Xeon)."]}}